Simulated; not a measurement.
{"formula": "AlOCl", "space_group": "Pmmn", "property": "Seebeck coefficient against doping and temperature", "of": {"carriers": "electrons"}, "method": {"name": "Boltzmann equation at a constant relaxation time, on HSE06's bands with spin–orbit coupling, as our own script fitted them to its levels and r²SCAN's", "program": "The DFT code and BoltzTraP2 26.3.1", "known_error": "In our only tests with gaps over 1 eV in r²SCAN, on three oxides and TiCoSb, whose gaps reach 2.2 eV, it fell short of all 14 measured coefficients, typically by a third."}, "notes": ["BoltzTraP2 interpolated the bands from 488 k-points that symmetry leaves distinct, and misses further points near the edges by about 1 meV.", "Each mass is that of one parabolic band with as many electrons and the same conductivity or Seebeck coefficient.", "The values without an axis are for grains of all orientations side by side.", "While one sign of carrier conducts, the coefficient depends on how the relaxation time changes with energy, and not on its length. The second set of values has scattering in proportion to the density of states, which in doped crystals missed measurements by more, nearly always falling short, and sometimes had the wrong sign.", "The highest power factor is sought among the dopings of 10¹⁷ to 10²¹ per cm³ that give the coefficient the carriers' own sign, and leave the Fermi level within 0.5 eV of the gap.", "Doping only moves the Fermi level in the static crystal's bands, which is crude at 10²¹ per cm³. Phonon drag and polarons are left out, and whether the crystal can be so doped or so heated isn't calculated.", "The remaining notes are on the crystal's structure and ground state.", "The gap in r²SCAN+rVV10 is typically 20 to 30% too narrow, by our tests."], "caution": "Some of these results are doubtful; see the notes after them.", "values": {"net_doping_per_cm3": [1e+18, 1e+19, 1e+20, 1e+21], "seebeck_coefficient_microvolt_per_K": {"300 K": [-371, -184, -54, null], "600 K": [-462, -267, -102, null], "900 K": [-515, -319, -141, null]}, "seebeck_coefficient_with_scattering_by_density_of_states_microvolt_per_K": {"300 K": [-322, -143, -33, null], "600 K": [-412, -220, -68, null], "900 K": [-464, -269, -98, null]}, "seebeck_coefficient_by_axis_microvolt_per_K": {"a": {"300 K": [-371, -184, -55, null], "600 K": [-462, -268, -103, null], "900 K": [-516, -320, -142, null]}, "b": {"300 K": [-372, -184, -54, null], "600 K": [-462, -267, -102, null], "900 K": [-515, -319, -141, null]}, "c": {"300 K": [-371, -184, -54, null], "600 K": [-461, -267, -101, null], "900 K": [-514, -318, -139, null]}}, "conductivity_over_relaxation_time_1e18_per_ohm_m_s": {"300 K": [0.072, 0.72, 6.7, null], "600 K": [0.07, 0.7, 6.6, null], "900 K": [0.068, 0.68, 6.5, null]}, "conductivity_over_relaxation_time_by_axis_1e18_per_ohm_m_s": {"a": {"300 K": [0.084, 0.84, 7.9, null], "600 K": [0.082, 0.82, 7.8, null], "900 K": [0.08, 0.8, 7.7, null]}, "b": {"300 K": [0.062, 0.62, 5.8, null], "600 K": [0.06, 0.6, 5.7, null], "900 K": [0.058, 0.58, 5.6, null]}, "c": {"300 K": [0.07, 0.69, 6.5, null], "600 K": [0.068, 0.67, 6.4, null], "900 K": [0.065, 0.65, 6.2, null]}}, "fermi_level_above_the_conduction_band_bottom_eV": {"300 K": [-0.04, 0.03, 0.19, null], "600 K": [-0.15, -0.02, 0.18, null], "900 K": [-0.27, -0.08, 0.16, null]}, "conductivity_mass_in_electron_masses": {"300 K": [0.39, 0.39, 0.42, null], "600 K": [0.4, 0.4, 0.42, null], "900 K": [0.42, 0.42, 0.43, null]}, "seebeck_mass_in_electron_masses": {"300 K": [0.39, 0.39, 0.4, null], "600 K": [0.39, 0.39, 0.4, null], "900 K": [0.39, 0.4, 0.4, null]}, "highest_power_factor_over_relaxation_time_1e10_W_per_m_K2_s": {"300 K": 2.6, "600 K": 7.2, "900 K": 13}, "doping_at_that_power_factor_per_cm3": {"300 K": 2e+19, "600 K": 6e+19, "900 K": 1e+20}, "seebeck_coefficient_at_that_power_factor_microvolt_per_K": {"300 K": -130, "600 K": -135, "900 K": -136}, "gap_of_these_bands_eV": 7.41}, "structure": {"origin_choice": 2, "cell": {"a": 3.142, "b": 3.612, "c": 7.787}, "sites": [["Al", "2a", 0.25, 0.25, 0.1056], ["O", "2b", 0.25, 0.75, 0.0496], ["Cl", "2b", 0.25, 0.75, 0.6797]], "relaxed_in": "r²SCAN+rVV10", "starting_structure": "a calculated one from the Materials Project"}, "ground_state": {"method": "r²SCAN+rVV10", "program": "dft", "energy_above_hull_meV_per_atom": 5, "magnetic_order": "none"}, "notes_on_the_results": {"notes": ["The bands are r²SCAN's, corrected by a fit to HSE06's own levels at 70 k-points. Near the edges the fit misses a point that is left out of it by about 7 meV, on average.", "The bands have a gap of 7.41 eV, against a gap of 6.71 eV in r²SCAN with spin–orbit coupling.", "Within 0.3 eV of their bottom, the conduction bands have minima at Γ (one valley). Near the valence band's top the fit misses one of HSE06's own levels by 33 meV.", "A null Seebeck coefficient at one doping is where the Fermi level would lie over 0.5 eV beyond the gap, which wasn't calculated.", "The remaining notes are on the crystal's structure and ground state.", "An estimate puts this formula's other structure higher. It rests on a stored DFT result in the DFT code's r²SCAN, shifted by a fit to the scale of the DFT code's r²SCAN+rVV10. Only the shift depends on a structure that a learned potential relaxed."]}, "run_times": {"this_property": ["r²SCAN single point, 2 runs (6 atoms): 5 s (100 k-points) and 7 s (400 k-points) on 4 vCPUs (AMD EPYC).", "r²SCAN single point with band energies, 2 runs (6 atoms, 100 k-points): 5 s (bands at 16 k-points) and 7 s (bands at 130 k-points) on 4 vCPUs (AMD EPYC).", "r²SCAN+SOC single point with band energies, 3 runs (6 atoms, 100 k-points): from 7 s (bands at 84 k-points) to 9 s (bands at 212 k-points) on 16 vCPUs (AMD EPYC), summing to 24 s.", "r²SCAN+SOC single point with band energies, 3 runs (6 atoms, 100 k-points): from 8 s (bands at 22 k-points) to 12 s (bands at 45 k-points) on 4 vCPUs (AMD EPYC), summing to 31 s.", "Gaussian-process model of a hybrid's correction to the bands, 3 runs: 1 to 2 s each on 4 vCPUs (AMD EPYC), summing to 5 s.", "HSE06+SOC single point with band energies, 2 runs (6 atoms, 64 k-points, light settings): 26 s (bands at 20 k-points) and 29 s (bands at 28 k-points) on 16 vCPUs (AMD EPYC).", "BoltzTraP2, band interpolation and Boltzmann transport (6 atoms, 8 bands, 488 irreducible k-points): 9 s on 4 vCPUs (AMD EPYC).", "BoltzTraP2, band interpolation and search for valleys (6 atoms, 8 bands, 488 irreducible k-points): 5 s on 4 vCPUs (AMD EPYC).", "Together these used 26 vCPU-minutes."]}}